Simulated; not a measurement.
{"formula": "Ba3Cu3Sc3InO12", "space_group": "I222", "property": "relaxed structure and formation energy", "method": {"name": "r²SCAN", "program": "dft", "known_error": "On oxides and halides in our tests, it missed measured formation enthalpies by 0.07 eV per atom and volumes by 1% on average. Its competing phases and elements may have used any of our builds. Put on one zero, their energies agreed within 0.13 meV per atom in nine of ten, but about one magnetic run in fifty ended in another state."}, "notes": ["A learned potential took the relaxation's first steps, and DFT finished it. No distortion of lower symmetry was looked for, except any that an order of spins or orbitals brings, so the crystal may be unstable against one.", "The hull is built from a list of measured and predicted phases of these elements, in the same method. Most of those were relaxed by a learned potential and then loosely by DFT, which in a few left the potential's cell as it was.", "In our tests the cohesive energies of 22 transition metals missed by 0.4 eV per atom on average, and a compound carries its elements' errors in proportion.", "A label such as Ba1 counts that element's sites, in the structure's order.", "Our list of phases has no other structure of this formula, so none was compared.", "The relaxed crystal is itself among the listed phases, one from the Materials Project.", "r²SCAN binds monovalent Cu in oxides too weakly against divalent Cu and the metal, by about 0.1 eV for each Cu atom in our test against measurement. So it makes Cu₂O unstable against CuO and Cu, though the real one is stable.", "r²SCAN can choose the wrong magnetic order, or give one to a crystal that really has none."], "caution": "Some of these results are doubtful; see the notes after them.", "structure": {"cell": {"a": 8.416, "b": 11.935, "c": 12.008}, "sites": [["Ba", "4e", 0.2515, 0, 0], ["Ba", "8k", 0.2493, 0.2232, 0.2783], ["Cu", "2c", 0, 0, 0.5], ["Cu", "2d", 0, 0.5, 0], ["Cu", "8k", 0.248, 0.1056, 0.6029], ["Sc", "4g", 0, 0.2404, 0], ["Sc", "4h", 0.5, 0.2433, 0], ["Sc", "4i", 0, 0, 0.2416], ["In", "4j", 0, 0.5, 0.2578], ["O", "8k", 0.0009, 0.1274, 0.1276], ["O", "8k", 0.0018, 0.3685, 0.3745], ["O", "8k", 0.0187, 0.1151, 0.6149], ["O", "8k", 0.0221, 0.3844, 0.1136], ["O", "8k", 0.2461, 0.0032, 0.7334], ["O", "8k", 0.2493, 0.2641, 0.0008]], "relaxed_in": "r²SCAN", "before_relaxation": {"source": "a calculated one from the Materials Project", "space_group": "I222", "cell": {"a": 8.528, "b": 12.074, "c": 12.135}, "sites": [["Ba", "4e", 0.2519, 0, 0], ["Ba", "8k", 0.2497, 0.222, 0.2792], ["Cu", "2c", 0, 0, 0.5], ["Cu", "2d", 0, 0.5, 0], ["Cu", "8k", 0.2483, 0.1059, 0.6028], ["Sc", "4g", 0, 0.2396, 0], ["Sc", "4h", 0.5, 0.2433, 0], ["Sc", "4i", 0, 0, 0.2403], ["In", "4j", 0, 0.5, 0.258], ["O", "8k", 0.0005, 0.1271, 0.127], ["O", "8k", 0.0017, 0.3674, 0.3751], ["O", "8k", 0.0176, 0.1151, 0.6153], ["O", "8k", 0.0234, 0.384, 0.1142], ["O", "8k", 0.2455, 0.0034, 0.7358], ["O", "8k", 0.2486, 0.2626, 0.0009]]}}, "values": {"formation_energy_eV_per_atom": -2.562, "energy_above_hull_meV_per_atom": 0, "cohesive_energy_eV_per_atom": 5.58, "band_gap_eV": 1.18, "gap_is_direct": false, "least_direct_gap_eV": 2.13, "density_g_per_cm3": 5.75, "volume_Å3_per_atom": 13.71, "magnetic_order": "ferromagnetic", "kind_of_order_is_decided_in_this_method": false, "net_moment_μB_per_formula_unit": 3.0, "dimensions_of_bonding": 3, "is_polar": false, "nearest_neighbours_Å": {"Cu–O": 1.94, "Sc–O": 2.01, "In–O": 2.1, "Ba–O": 2.68}, "neighbours": {"Ba1": "12 O at 3.01 to 3.20 Å [BaO₁₂ cuboctahedron]", "Ba2": "12 O at 2.68 to 3.37 Å and 1 Cu at 2.93 Å [BaO₁₂ cuboctahedron]", "Cu1 and Cu2": "4 O at 1.95 Å and 4 Cu at 2.73 to 2.76 Å [CuO₄ square]", "Cu3": "4 O (2 at 1.94, 1 at 1.98 and 1 at 1.99 Å) and 2 Cu at 2.73 and 2.76 Å [CuO₄ square]", "Sc1, Sc2 and Sc3": "6 O at 2.01 to 2.21 Å [ScO₆ octahedron, angles 77 to 97°]", "In": "6 O (2 at 2.10, 2 at 2.16 and 2 at 2.22 Å) [InO₆ octahedron, angles 78 to 96°]", "O1": "2 Sc at 2.04 and 2.05 Å (173° apart) and 4 Ba (2 at 2.99, 1 at 3.02 and 1 at 3.03 Å)", "O2": "1 Sc at 2.01 Å, 1 In at 2.10 Å (Sc–O–In 173°) and 4 Ba (1 at 2.95, 2 at 3.01 and 1 at 3.03 Å)", "O3": "2 Cu at 1.94 and 1.95 Å (89° apart), 2 Sc at 2.19 and 2.21 Å and 1 Ba at 2.90 Å", "O4": "2 Cu at 1.94 and 1.95 Å (90° apart), 1 Sc at 2.20 Å, 1 In at 2.22 Å and 1 Ba at 2.93 Å", "O5": "1 Cu at 1.99 Å, 1 Sc at 2.09 Å, 1 In at 2.16 Å and 3 Ba (1 at 2.71, 1 at 3.20 and 1 at 3.31 Å)", "O6": "1 Cu at 1.98 Å, 2 Sc at 2.12 Å and 2 Ba at 2.68 and 3.15 Å"}, "shortest_distances_of_other_pairs_Å": {"Cu–Sc": 3.02, "Cu–In": 3.09, "Ba–Sc": 3.41, "Ba–In": 3.43}, "lowest_mixture_of_other_formulas": [{"formula": "Ba3Cu3Sc4O12", "space_group": "I4/mcm", "share_of_atoms": 0.733, "formation_energy_eV_per_atom": -2.794, "structure_is_from": "the Materials Project"}, {"formula": "BaIn2O4", "space_group": "P2_1/m", "share_of_atoms": 0.159, "formation_energy_eV_per_atom": -2.17, "structure_is_from": "OQMD"}, {"formula": "Ba4Cu3ScO9", "space_group": "Pm-3n", "share_of_atoms": 0.051, "formation_energy_eV_per_atom": -2.284, "structure_is_by_analogy": true}, {"formula": "CuO", "space_group": "C2/c", "share_of_atoms": 0.049, "formation_energy_eV_per_atom": -0.771, "structure_is_from": "the Materials Project"}, {"formula": "BaCu2O2", "space_group": "I4_1/amd", "share_of_atoms": 0.008, "formation_energy_eV_per_atom": -1.495, "structure_is_from": "the Materials Project"}], "energy_above_that_mixture_meV_per_atom": -2}, "notes_on_the_results": {"notes": ["Another state ties with parallel spins, which are shown by convention.", "Through its 12 O, Ba1 shares faces with 6 Ba, 6 Sc and 2 In, and corners with 8 Ba and 4 Cu. Through its 12 O, Ba2 shares faces with 4 Ba, 1 Cu, 6 Sc and 2 In, and corners with 8 Ba and 8 Cu. Through its 4 O, Cu1 shares edges with 4 Sc, and corners with 8 Ba and 4 Cu (Cu–O–Cu 89°). Through its 4 O, Cu2 shares edges with 2 Sc and 2 In, and corners with 8 Ba and 4 Cu (Cu–O–Cu 90°). Through its 4 O, Cu3 shares a face with 1 Ba, edges with 3 Sc and 1 In, and corners with 6 Ba and 2 Cu (Cu–O–Cu 89 to 90°). Through its 6 O, each Sc shares faces with 6 Ba, edges with 3 Cu, and corners with 4 Sc (Sc–O–Sc 165 to 173°) and 2 In. Through its 6 O, In shares faces with 6 Ba, edges with 3 Cu, and corners with 6 Sc.", "The formation energy is relative to bcc Ba, fcc Cu, hcp Sc (ferromagnetic in r²SCAN, unlike the real metal; the moments lower that metal by about 40 meV per Sc atom), tetragonal In and O₂ molecules.", "The magnetic order is undecided, since the lowest states are too close to rank with confidence.", "The gap depends on the order: in r²SCAN and on the same k-points, another state, with opposed spins and no net moment, has a gap that is 0.15 eV wider.", "The band gap runs from the top of the valence bands at the zone-boundary point k = (0, 0, 1) in the majority spin to the bottom of the conduction bands at Γ in the other. The least direct gap within one spin lies at Γ. Here k is in the reciprocal axes of the conventional cell.", "Without a U, the gap in r²SCAN of a compound with moments on an open d shell can be several times too narrow."]}, "run_times": {"relaxation_and_ground_state": ["The learned potential PET-MAD, first guess at the structure, which DFT may not use (44 atoms): 14 s on 4 vCPUs (Intel Xeon).", "r²SCAN single point, 26 runs (spin-polarised): from 15 s (44 atoms, 16 k-points, light settings) to 3.6 min (88 atoms, 48 k-points) on 16 vCPUs (AMD EPYC), summing to 16 min.", "r²SCAN single point (44 atoms, 16 k-points, light settings): 24 s on 4 vCPUs (AMD EPYC).", "r²SCAN relaxation (44 atoms, 3×3×3 k-mesh, spin-polarised, 5 steps): 46 s on 16 vCPUs (AMD EPYC).", "r²SCAN single point with band energies, 2 runs (44 atoms, 96 k-points, spin-polarised): 79 s (bands at 8 k-points) and 2.5 min (bands at 38 k-points) on 16 vCPUs (AMD EPYC).", "Together these used 5.6 vCPU-hours."]}}